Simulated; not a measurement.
{"subject": "Segregation of Cl in place of Al to the Σ5 (310)[001] symmetric tilt boundary of CuAl2 (θ phase)", "series": ["Guests in place of Al at the Σ5 (310)[001] symmetric tilt boundary of CuAl2 (θ phase), in which the guest changes", "Cl in place of Al at the grain boundaries of CuAl2 (θ phase), in which the boundary changes"], "method": "Plane-wave PAW r²SCAN, at a cutoff of 450 eV, with no spin–orbit coupling, zero-point energy or entropy. The periodic cell has 168 sites and one guest for every 0.91 nm² of the boundary, 9.6 Å from its images. Its size is fixed, and its second boundary, whose atoms are held, is 13.4 Å away. The learned potential PET-MAD proposed forms at the boundary from 66 starts. r²SCAN relaxed 7 of those forms, mostly the likeliest to be lowest. The perfect crystal, in a cell of 96 sites, was searched likewise. Throughout, the perfect crystal included, the guest replaces one Al atom. It may prefer another sort of site, which isn't compared here. A guest beside a vacancy wasn't tried, and a large one may lie lower there. Relaxations ran to 0.015 eV/Å, looser than the program's default, on 4 k-points with a Gaussian smearing of 0.25 eV. Each energy is a single point on 23 k-points, at a smearing of 0.15 eV, with a search for lower electronic states, extrapolated to no smearing. In those the program solves a few k-points and interpolates to the rest, which isn't its default, and the search's trials take a coarser mesh. The other cells' meshes are about as dense. The other methods are such single points on r²SCAN's lowest structures, scaled to their own volume of CuAl2: PBEsol (390 eV, lengths × 1.0011) and RPBE (390 eV, lengths × 1.0199). Neighbours are an element's atoms up to 1.25 times as far as its nearest. A Bader charge is left out where the program warned that the basins are ill-defined. A segregation energy is a form's energy less that of the guest's lowest form in the perfect crystal, so a negative one means that the boundary binds it. Whether the guest would dissolve or precipitate isn't tested.", "known_errors": "In our tests on 6 cases in conducting compounds, twice the area moved the lowest segregation energy by 0.03 eV on average (3% of the mean size, and at most 0.05 eV), and the change in the work of separation by 0.02 eV on average (2% of the mean size, and at most 0.03 eV). Harder searches on other potentials found a form over 0.05 eV lower, in the bulk or at the boundary, in 1 of 20 random cases, and on the faces in 1 of 20. The wider cells were of NiAl, RuAl and TiN, the searches were in those, ZrN and TaN, and neither had a silicide or an antisite.", "lab_check": "Too few measurements could be compared to pass or fail our segregation energies in conducting compounds. Against the only one, a loosely measured free energy in NiAl, r²SCAN bound the guest too strongly, by 438% of the measured size.", "clean_boundary": {"method": "r²SCAN", "crystal": "θ phase", "sigma": 5, "disorientation_deg": 36.87, "energy_J_m2": 0.273, "excess_volume_A": 0.07, "work_of_separation_J_m2": 2.49, "roomiest_hole_radius_A": 1.96, "roomiest_hole_radius_in_the_bulk_A": 1.85, "repeat_in_coincidence_cells": 1, "found_by": "A search of 829 trials on interatomic potentials, ranked by the learned PET-MAD, varied the grains' slide, the boundary's number of atoms and its repeat, at the crystal's composition. r²SCAN relaxed the lowest candidates, and this is the lowest of those that ended soundly, or the simplest that ties with it."}, "in_the_perfect_crystal": [{"form": "in place of Al", "r²SCAN": {"site_without_the_guest": {"neighbours": "4 Cu at a mean 2.56 Å and 11 Al at a mean 3.04 Å", "Voronoi_volume_A3": 15.6}, "guest_off_that_site_A": 1.29, "guest_to_neighbours_A": {"Al": [2.39, 2.39, 2.43, 2.99], "Cu": [2.83, 2.83, 3.42, 3.42, 3.48, 3.48]}, "guest_Voronoi_volume_A3": 18.1, "largest_move_of_the_host_A": 0.47}}], "at_the_boundary": [{"form": "in place of Al, on the plane (the roomiest site)", "such_places_per_nm2": 2.2, "r²SCAN": {"site_without_the_guest": {"neighbours": "7 Al at a mean 2.88 Å and 4 Cu at a mean 2.83 Å", "Voronoi_volume_A3": 17.2}, "guest_off_that_site_A": 0.86, "guest_to_neighbours_A": {"Al": [2.43, 2.44, 2.82, 2.82, 2.83, 2.85]}, "guest_Voronoi_volume_A3": 18.3, "largest_move_of_the_host_A": 0.32, "guest_Bader_charge_e": -1.07, "segregation_energy_eV": -1.3}}, {"form": "in place of Al, 0.3 Å from the plane", "such_places_per_nm2": 2.2, "r²SCAN": {"site_without_the_guest": {"neighbours": "2 Cu at a mean 2.54 Å and 11 Al at a mean 2.90 Å", "Voronoi_volume_A3": 15.5}, "guest_off_that_site_A": 1.01, "guest_to_neighbours_A": {"Al": [2.38, 2.45, 2.61, 2.89], "Cu": [3.2, 3.44, 3.56, 3.68, 3.71, 3.72, 3.98]}, "guest_Voronoi_volume_A3": 19.1, "largest_move_of_the_host_A": 0.94, "guest_Bader_charge_e": -1.08, "segregation_energy_eV": -0.62}}, {"form": "in place of Al, 2.6 Å from the plane", "such_places_per_nm2": 4.39, "r²SCAN": {"site_without_the_guest": {"neighbours": "4 Cu at a mean 2.56 Å and 10 Al at a mean 3.02 Å", "Voronoi_volume_A3": 15.7}, "guest_off_that_site_A": 1.3, "guest_to_neighbours_A": {"Al": [2.37, 2.39, 2.42], "Cu": [2.81, 2.93, 3.36, 3.45, 3.46]}, "guest_Voronoi_volume_A3": 18.5, "largest_move_of_the_host_A": 0.47, "guest_Bader_charge_e": -1.06, "segregation_energy_eV": -0.34}}, {"form": "in place of Al, 3.0 Å from the plane", "such_places_per_nm2": 4.39, "r²SCAN": {"site_without_the_guest": {"neighbours": "4 Cu at a mean 2.53 Å and 10 Al at a mean 3.03 Å", "Voronoi_volume_A3": 15.6}, "guest_off_that_site_A": 1.33, "guest_to_neighbours_A": {"Al": [2.36, 2.41, 2.41], "Cu": [2.73, 2.89, 3.38]}, "guest_Voronoi_volume_A3": 18.1, "largest_move_of_the_host_A": 0.46, "guest_Bader_charge_e": -1.07, "segregation_energy_eV": -0.14}}, {"form": "in place of Al, 2.5 Å from the plane", "such_places_per_nm2": 4.39, "r²SCAN": {"site_without_the_guest": {"neighbours": "4 Cu at a mean 2.53 Å and 11 Al at a mean 3.10 Å", "Voronoi_volume_A3": 16.0}, "guest_off_that_site_A": 1.43, "guest_to_neighbours_A": {"Al": [2.31, 2.37, 2.37], "Cu": [2.88, 2.95, 3.28, 3.36, 3.52, 3.59]}, "guest_Voronoi_volume_A3": 17.6, "largest_move_of_the_host_A": 1.42, "guest_Bader_charge_e": -1.09, "segregation_energy_eV": -0.13}}, {"form": "off its site, 1.3 Å from the plane, with one Al site left empty 1.6 Å away", "such_places_per_nm2": 4.39, "r²SCAN": {"site_without_the_guest": {"neighbours": "4 Cu at a mean 2.53 Å and 9 Al at a mean 2.99 Å", "Voronoi_volume_A3": 15.4}, "guest_off_that_site_A": 1.61, "guest_to_neighbours_A": {"Al": [2.38, 2.43, 2.52, 2.93, 2.96], "Cu": [2.65, 3.09]}, "guest_Voronoi_volume_A3": 18.4, "largest_move_of_the_host_A": 0.84, "segregation_energy_eV": 0.02}}, {"form": "off its site, 0.9 Å from the plane, with one Al site (the tightest) left empty 2.5 Å away", "such_places_per_nm2": 2.2, "r²SCAN": {"site_without_the_guest": {"neighbours": "4 Cu at a mean 2.38 Å and 9 Al at a mean 2.93 Å", "Voronoi_volume_A3": 13.7}, "guest_off_that_site_A": 2.47, "guest_to_neighbours_A": {"Al": [2.29, 2.46, 2.46, 2.56], "Cu": [2.66, 3.29]}, "guest_Voronoi_volume_A3": 17.4, "largest_move_of_the_host_A": 1.24, "segregation_energy_eV": 0.52}}], "lowest_form": {"segregation_energy_eV": {"r²SCAN": -1.3, "PBEsol": -1.4, "RPBE": -1.19}, "agreement": "The methods agree on the sign. In r²SCAN, PBEsol and RPBE the boundary binds the guest. They span 0.21 eV, or 15% of the largest."}, "cohesion": {"method": "The cell is parted at a cut whose work is within 3% of the least that was found for the clean boundary, by 13 Å of vacuum, with a dipole correction, and relaxed. The change in the work of separation is the guest's energy on the faces less that in its lowest form at the boundary (Rice and Wang's measure), so a positive one strengthens it and a negative one embrittles it. This is ideal brittle parting, with no plasticity, and it matters only as far as the guest gathers there. r²SCAN relaxed 3 of the potential's forms on the faces.", "lab_check": "Too few measurements could be compared to pass or fail our changes to cohesion in conducting compounds. r²SCAN had the right sign for 0 of 2 guests that mechanical tests find to strengthen NiAl's boundaries, or for 2 of 2 with the guest left where the cut finds it. No other compound was checked.", "with_the_guest_in_its_lowest_form_on_or_just_under_either_face": {"form": "1.4 Å beyond the outermost plane of a face that ends in Al and Cu, with one Al site left empty 2.0 Å away", "r²SCAN": {"site_without_the_guest": {"neighbours": "2 Cu at a mean 2.58 Å and 4 Al at a mean 2.70 Å"}, "guest_off_that_site_A": 2.03, "guest_to_neighbours_A": {"Al": [2.34, 2.39]}, "largest_move_of_the_host_A": 0.18, "guest_Bader_charge_e": -0.92, "change_in_work_function_eV": 0.05, "segregation_energy_eV": -3.33}, "change_in_work_of_separation_eV_per_guest": {"r²SCAN": -2.04, "PBEsol": -1.82, "RPBE": -2.02}, "at_this_coverage": {"r²SCAN": {"J_m2": -0.36, "percent_of_the_clean_work": -14.4}}, "agreement": "The methods agree on the sign. In r²SCAN, PBEsol and RPBE it lowers the work of separation of the boundary. They span 0.22 eV, or 11% of the largest."}, "with_the_guest_left_where_that_cut_finds_it": {"form": "1.5 Å beyond the outermost plane of a face that ends in Al and Cu, with one Al site left empty 3.1 Å away", "r²SCAN": {"site_without_the_guest": {"neighbours": "2 Cu at a mean 2.57 Å and 8 Al at a mean 2.93 Å"}, "guest_off_that_site_A": 3.1, "guest_to_neighbours_A": {"Al": [2.26, 2.51]}, "largest_move_of_the_host_A": 0.22, "guest_Bader_charge_e": -0.91, "change_in_work_function_eV": 0.07, "segregation_energy_eV": -3.16}, "change_in_work_of_separation_eV_per_guest": {"r²SCAN": -1.86, "PBEsol": -1.58, "RPBE": -1.79}, "at_this_coverage": {"r²SCAN": {"J_m2": -0.33, "percent_of_the_clean_work": -13.1}}, "agreement": "The methods agree on the sign. In r²SCAN, PBEsol and RPBE it lowers the work of this parting, which isn't the easiest. They span 0.28 eV, or 15% of the largest."}}, "structure": {"about": "The lowest form at the boundary, relaxed in r²SCAN, in Å, from the guest outwards. The boundary is normal to z.", "cell": [[9.599, 0.0, 0.0], [-2.4, 9.489, 0.0], [0.0, 0.0, 26.702]], "atoms": "Cl 0.00 0.00 0.00; Al 0.00 -1.82 1.61; Al 0.00 -1.82 -1.62; Al -2.59 -1.11 -0.01; Al 2.58 -1.12 -0.01; Al 2.19 1.79 -0.01; Al -2.21 1.80 0.00; Al 2.45 0.29 2.31; Al -2.46 0.30 2.31; Al 2.45 0.29 -2.33; Al -2.45 0.29 -2.33; Cu 1.18 2.53 2.04; Cu -1.19 2.53 2.04; Cu -1.19 2.53 -2.06; Cu 1.19 2.53 -2.05; Cu -1.22 -3.33 0.00; Cu 1.22 -3.35 -0.01; Al -0.01 0.94 3.60; Al -0.02 3.73 -0.01; Al 0.00 0.94 -3.61; Cu 1.19 -1.31 3.77; Cu -1.20 -1.32 3.77; Cu 1.20 -1.31 -3.78; Cu -1.20 -1.32 -3.78; Al 2.43 -2.97 2.25; Al 2.43 -2.98 -2.26; Al -2.44 -2.99 2.25; Al -2.44 -2.99 -2.26; Cu 3.61 2.48 1.91; Cu 3.62 2.48 -1.92; Cu -3.63 2.48 1.91; Cu -3.62 2.48 -1.93; Al -4.80 0.91 -0.01; Cu -3.62 -3.36 -0.01; Cu 3.60 -3.39 -0.01; Al 4.80 -1.61 1.56; Al 4.80 -1.61 -1.58; Al 0.00 -3.57 4.08; Cu 3.61 -1.32 3.83; Cu -3.61 -1.33 3.82; Al 0.00 -3.57 -4.09; Cu -3.60 -1.33 -3.84; Cu 3.61 -1.32 -3.84; Al 0.00 4.14 3.54; Al 0.01 4.14 -3.55; Al -2.40 4.66 -1.65; Al -2.41 4.66 1.65; Al 2.41 4.67 1.67; Al 2.41 4.67 -1.68; Al 2.41 2.76 4.21; Al -2.42 2.76 4.21; Al -2.41 2.75 -4.22; Al 2.41 2.76 -4.22; Al -2.39 0.31 5.38; Al 2.40 0.31 5.38; Al -2.39 0.31 -5.39; Al 2.41 0.31 -5.39; Al -4.80 0.95 3.59; Al -4.80 0.95 -3.60; Al 0.01 -1.04 6.04; Al 0.01 -1.03 -6.05; Al -4.80 3.83 -0.01; Al 0.01 2.16 5.99; Al 0.01 2.16 -6.01; Al 2.39 -2.84 5.46; Al -2.39 -2.84 5.47; Al 2.40 -2.84 -5.47; Al -2.39 -2.84 -5.48; Al -4.81 4.09 3.50; Al -4.81 4.10 -3.51; Al 4.80 -3.55 4.09; Al 4.80 -3.55 -4.11; Cu -1.20 4.41 5.74; Cu 1.20 4.42 5.75; Cu -1.20 4.41 -5.76; Cu 1.20 4.42 -5.76; Cu -1.18 0.59 7.61; Cu 1.21 0.59 7.61; Cu -1.18 0.59 -7.63; Cu 1.22 0.59 -7.62; Al 4.81 -1.05 6.07; Al 4.81 -1.05 -6.08; Al -4.79 2.16 5.97; Al -4.79 2.16 -5.99; Al 0.01 -3.43 7.29; Al 0.01 -3.44 -7.30; Cu -3.60 4.41 5.72; Cu 3.60 4.41 5.73; Cu -3.60 4.41 -5.74; Cu 3.60 4.41 -5.74; Al -2.39 2.84 7.35; Al 2.41 2.84 7.35; Al -2.39 2.84 -7.36; Al 2.41 2.83 -7.36; Al -2.38 -1.65 7.88; Al 2.42 -1.64 7.88; Al -2.38 -1.65 -7.90; Al 2.42 -1.65 -7.89; Cu -3.59 0.60 7.61; Cu -3.59 0.60 -7.62; Cu 3.62 0.60 7.61; Cu 3.62 0.60 -7.62; Al 0.01 4.70 7.97; Al 0.01 4.70 -7.99; Al 0.02 -0.93 9.27; Al 0.02 -0.93 -9.28; Al 4.82 -3.44 7.30; Al 0.02 2.25 9.13; Al 4.81 -3.45 -7.31; Al 0.02 2.25 -9.14; Cu -1.17 -3.17 9.55; Cu 1.22 -3.16 9.56; Al -2.38 0.88 9.82; Cu -1.17 -3.17 -9.57; Cu 1.22 -3.16 -9.57; Al 2.42 0.88 9.82; Al -2.38 0.87 -9.84; Al 2.42 0.87 -9.84; Al -4.79 4.69 7.96; Al -4.79 4.69 -7.98; Al 4.82 -0.93 9.26; Al 4.82 -0.93 -9.28; Al -4.77 2.26 9.13; Al -4.78 2.26 -9.14; Cu -3.58 -3.16 9.56; Cu -3.58 -3.17 -9.57; Cu 3.63 -3.17 9.56; Cu 3.63 -3.17 -9.57; Al -2.38 4.06 9.73; Al 2.43 4.07 9.73; Al -2.38 4.06 -9.74; Al 2.43 4.06 -9.75; Al -2.37 -1.51 11.10; Al 2.43 -1.51 11.10; Al -2.37 -1.51 -11.12; Al 2.43 -1.51 -11.12; Cu -1.20 2.50 11.36; Cu 1.25 2.50 11.36; Cu -1.20 2.50 -11.37; Al 0.03 0.31 11.70; Cu 1.25 2.50 -11.37; Al 0.03 0.31 -11.72; Al 0.02 4.71 11.07; Al 0.02 4.71 -11.09; Cu -3.55 2.50 11.36; Cu -3.55 2.50 -11.37; Cu 3.60 2.50 11.36; Al 0.03 -2.93 11.83; Cu 3.60 2.50 -11.37; Al 0.03 -2.93 -11.84; Al -4.77 0.31 11.70; Al -4.77 0.31 -11.72; Al -4.78 4.71 11.07; Al -4.77 4.71 -11.09; Al 4.83 -2.93 11.83; Al 4.83 -2.93 -11.84; Cu -1.18 -1.18 13.34; Cu 1.23 -1.18 13.34; Al -2.37 1.15 13.34; Al 2.43 1.15 13.34; Al 0.03 2.99 13.34; Cu -3.57 -1.18 13.34; Cu 3.62 -1.18 13.34; Al -2.37 -3.43 13.34; Al 2.43 -3.43 13.34; Al -2.37 4.14 13.34; Al 2.43 4.14 13.34; Al -4.77 2.99 13.34"}, "run_times": ["relaxations with the learned potential PET-MAD, which propose the guest's sites, 3 runs (96 to 168 atoms): 79 to 293 s each on 16 vCPUs (AMD EPYC, Intel Xeon).", "r²SCAN relaxation, 30 runs (96 to 168 atoms): 84 to 1,976 s each on 8 vCPUs (AMD EPYC, Intel Xeon).", "r²SCAN single point, with a search for lower electronic states, in the DFT code, 2 runs (96 atoms): 375 to 534 s each on 8 vCPUs (AMD EPYC, Intel Xeon).", "PBEsol stresses of the perfect crystal, for its lattice, in the DFT code (6 atoms): 51 s on 16 vCPUs (AMD EPYC).", "PBEsol single point, with a search for lower electronic states, in the DFT code, 2 runs (96 atoms): 126 to 161 s each on 8 vCPUs (AMD EPYC).", "RPBE stresses of the perfect crystal, for its lattice, in the DFT code (6 atoms): 49 s on 16 vCPUs (AMD EPYC).", "RPBE single point, with a search for lower electronic states, in the DFT code, 2 runs (96 atoms): 129 to 208 s each on 8 vCPUs (AMD EPYC).", "r²SCAN single point, with a search for lower electronic states, in the DFT code, 11 runs (168 atoms): 719 to 1,595 s each on 16 vCPUs (AMD EPYC, AMD EPYC 9755, Intel Xeon).", "PBEsol single point, with a search for lower electronic states, in the DFT code, 5 runs (168 atoms): 209 to 591 s each on 16 vCPUs (AMD EPYC, Intel Xeon).", "RPBE single point, with a search for lower electronic states, in the DFT code, 5 runs (168 atoms): 345 to 1,244 s each on 16 vCPUs (AMD EPYC, Intel Xeon)."]}